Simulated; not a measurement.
{"formula": "W3MoTe2Se6", "space_group": "P-6m2", "property": "Seebeck coefficient against doping and temperature", "of": {"carriers": "holes"}, "method": {"name": "Boltzmann equation at a constant relaxation time, on r²SCAN's bands with spin–orbit coupling and without rVV10", "program": "The DFT code and BoltzTraP2 26.3.1", "known_error": "In our tests on 18 doped crystals with gaps under 1 eV in r²SCAN, it missed 76 measured coefficients by 24 μV/K in the median, and nine in ten by under 100. Our checks add no k-points between the lines that a note describes, so a value can occasionally be off by several times what they show, above all where many bands cross near an edge, as in a supercell."}, "notes": ["Each mass is that of one parabolic band with as many holes and the same conductivity or Seebeck coefficient. Those are of the holes alone, and count the undoped crystal's own among them.", "While one sign of carrier conducts, the coefficient depends on how the relaxation time changes with energy, and not on its length. The second set of values has scattering in proportion to the density of states, which in doped crystals missed measurements by more, nearly always falling short, and sometimes had the wrong sign.", "The highest power factor is sought among the dopings of 10¹⁷ to 10²¹ per cm³ that give the coefficient the carriers' own sign, and leave the Fermi level within 0.5 eV of the gap.", "Doping only moves the Fermi level in the static crystal's bands, which is crude at 10²¹ per cm³. Phonon drag and polarons are left out, and whether the crystal can be so doped or so heated isn't calculated.", "The remaining notes are on the crystal's structure and ground state.", "Without spin–orbit coupling, a narrow gap in r²SCAN+rVV10 of a compound of Sb, Te, Hg or Tl can be too wide as well as too narrow."], "caution": "Some of these results are doubtful; see the notes after them.", "values": {"net_doping_per_cm3": [1e+18, 1e+19, 1e+20, 1e+21], "seebeck_coefficient_microvolt_per_K": {"300 K": [605, 406, 206, 31], "600 K": [622, 457, 258, 73], "900 K": [-169, 350, 296, 114]}, "seebeck_coefficient_with_scattering_by_density_of_states_microvolt_per_K": {"300 K": [597, 399, 197, -6], "600 K": [600, 435, 235, 34], "900 K": [-118, 341, 265, 74]}, "seebeck_coefficient_by_axis_microvolt_per_K": {"a": {"300 K": [605, 406, 206, 31], "600 K": [624, 457, 258, 73], "900 K": [-150, 358, 296, 114]}, "c": {"300 K": [null, null, null, null], "600 K": [null, null, null, null], "900 K": [-668, null, null, null]}}, "conductivity_over_relaxation_time_1e18_per_ohm_m_s": {"300 K": [0.023, 0.23, 2.3, 16], "600 K": [0.021, 0.2, 2.0, 14], "900 K": [0.13, 0.2, 1.6, 13]}, "conductivity_over_relaxation_time_by_axis_1e18_per_ohm_m_s": {"a": {"300 K": [0.035, 0.35, 3.5, 25], "600 K": [0.031, 0.3, 3.0, 21], "900 K": [0.18, 0.29, 2.4, 19]}, "c": {"300 K": [null, null, null, null], "600 K": [7.7e-05, null, null, null], "900 K": [0.013, null, null, null]}}, "undoped_seebeck_coefficient_microvolt_per_K": {"600 K": -322, "900 K": -266}, "undoped_seebeck_coefficient_with_scattering_by_density_of_states_microvolt_per_K": {"600 K": -302, "900 K": -211}, "undoped_seebeck_coefficient_by_axis_microvolt_per_K": {"a": {"600 K": -299, "900 K": -250}, "c": {"600 K": -845, "900 K": -652}}, "undoped_conductivity_over_relaxation_time_1e18_per_ohm_m_s": {"600 K": 0.0061, "900 K": 0.14}, "undoped_conductivity_over_relaxation_time_by_axis_1e18_per_ohm_m_s": {"a": {"600 K": 0.0088, "900 K": 0.2}, "c": {"600 K": 0.00076, "900 K": 0.016}}, "undoped_carriers_of_each_sign_per_cm3": {"600 K": 9.7e+16, "900 K": 2.5e+18}, "fermi_level_below_the_valence_band_top_eV": {"300 K": [-0.13, -0.07, 0.0, 0.15], "600 K": [-0.3, -0.18, -0.05, 0.13], "900 K": [-0.4, -0.31, -0.13, 0.11]}, "conductivity_mass_in_electron_masses": {"300 K": [1.2, 1.2, 1.2, 1.7], "600 K": [1.4, 1.4, 1.4, 2.0], "900 K": [1.7, 1.7, 1.7, 2.2]}, "seebeck_mass_in_electron_masses": {"300 K": [2.4, 2.3, 2.2, 1.0], "600 K": [1.8, 1.8, 1.7, 1.3], "900 K": [1.6, 1.6, 1.6, 1.4]}, "highest_power_factor_over_relaxation_time_1e10_W_per_m_K2_s": {"300 K": 10, "600 K": 15, "900 K": 20}, "doping_at_that_power_factor_per_cm3": {"300 K": 1e+20, "600 K": 2e+20, "900 K": 4e+20}, "seebeck_coefficient_at_that_power_factor_microvolt_per_K": {"300 K": 175, "600 K": 186, "900 K": 182}, "gap_of_these_bands_eV": 0.81}, "structure": {"cell": {"a": 3.354, "c": 26.874}, "sites": [["W", "1a", 0, 0, 0], ["W", "2h", "1/3", "2/3", 0.2429], ["Mo", "1b", 0, 0, 0.5], ["Te", "2h", "1/3", "2/3", 0.4305], ["Se", "2g", 0, 0, 0.1816], ["Se", "2g", 0, 0, 0.3042], ["Se", "2h", "1/3", "2/3", 0.0613]], "relaxed_in": "r²SCAN+rVV10", "starting_structure": "a calculated one from the Alexandria database"}, "ground_state": {"method": "r²SCAN+rVV10", "program": "dft", "energy_above_hull_meV_per_atom": 26, "magnetic_order": "none"}, "notes_on_the_results": {"notes": ["The undoped crystal's own electrons and holes change the coefficient by 10 μV/K or more up to 10¹⁸ per cm³ at 600 K and up to 10¹⁹ at 900 K, and the second set's often at heavier doping and lower temperature too. Those values, of which some even have their sign reversed, hang on the gap, and on giving electrons and holes the same relaxation time. r²SCAN usually makes a gap too narrow. HSE06 gives these bands a gap of 1.08 eV.", "The bands have a gap of 0.81 eV, against a gap of 0.84 eV without spin–orbit coupling.", "The sums count the calculated bands' states within 1.2 eV of the band edges, with BoltzTraP2's limit on the Fermi function's argument (fd._FD_XMAX) set to 60. For the second set, our script finds the mean squared velocity at each energy in bins of 0.005 meV, on up to eight randomly shifted k-meshes.", "BoltzTraP2 interpolated the bands from 234 k-points that symmetry leaves distinct, and misses further points near the edges by about 6 meV. The crystal's lattice planes lie up to 26.9 Å apart, so each k-point near a band edge was put on a line of 16 across the zone, at right angles to those planes. As a check, the sums were repeated with lines of half as many, and with a Fourier series that is smoother from one line to the next, each time with other random shifts. That changes the given tables of Seebeck coefficients and conductivities by 5% or less, with a coefficient's size taken as at least 86 μV/K and at most 500. Any that it changes by over 5%, or doesn't give, is null, as is an axis's coefficient wherever its conductivity is. So is any mass or power factor that rests on one, or itself changes by over 10%, or whose best doping isn't settled.", "The undoped values hang on the gap, and the coefficient above all on the assumption that electrons and holes have the same relaxation time. At 600 K they hold only for a perfect crystal, since a real one's defects can outnumber so few carriers. At 300 K so few carriers cross the gap that they aren't given.", "The values without an axis are for grains of all orientations side by side. It can conduct under 5% as well along c as it does at best, so the coefficient there is of little use, and a few carriers of the other sign can set it.", "The remaining notes are on the crystal's structure and ground state.", "Learned potentials relaxed some other structures of this formula and put them higher, and DFT didn't calculate them, so one may still be lower."]}, "run_times": {"this_property": ["r²SCAN single point, 2 runs (12 atoms): 11 s (49 k-points) and 33 s (242 k-points) on 4 vCPUs (AMD EPYC).", "r²SCAN single point with band energies (12 atoms, 162 k-points, bands at 66 k-points): 15 s on 16 vCPUs (AMD EPYC).", "r²SCAN single point with band energies (12 atoms, 162 k-points, bands at 24 k-points): 31 s on 4 vCPUs (AMD EPYC).", "r²SCAN+SOC single point with band energies, 2 runs (12 atoms, 162 k-points): 35 s (bands at 32 k-points) and 49 s (bands at 65 k-points) on 16 vCPUs (AMD EPYC).", "r²SCAN+SOC single point with band energies (12 atoms, 162 k-points, bands at 175 k-points): 4.2 min on 16 vCPUs (Intel Xeon).", "BoltzTraP2, band interpolation and Boltzmann transport, 3 runs (12 atoms, 26 bands): from 49 s (130 irreducible k-points) to 1.9 min (234 irreducible k-points) on 4 vCPUs (AMD EPYC), summing to 4.6 min.", "Together these used 2.0 vCPU-hours."]}}